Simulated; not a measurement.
{"formula": "PtGe", "space_group": "C2/m", "property": "electric field gradients and quadrupole couplings", "method": {"name": "r²SCAN", "program": "dft", "known_error": "These runs use's own PAW data, which differ from the ground state's."}, "notes": ["The gradients are for atoms at rest. Vzz is the tensor's principal value of largest size. A coupling is the size of eQVzz/h, for the isotope's tabulated quadrupole moment Q (Stone, IAEA, INDC(NDS)-0833, 2021). A site's number counts its element's sites in the structure's order.", "Spin–orbit coupling is left out, which can move the gradients at and beside Pt. In our tests it moved some heavy elements' by next to nothing, and Bi's in Bi₂Se₃ by over half."], "caution": "Some of these results are doubtful; see the notes after them.", "structure": {"cell": {"a": 13.502, "b": 3.736, "c": 5.675, "beta": 108.46}, "sites": [["Pt", "2a", 0, 0, 0], ["Pt", "2c", 0, 0, 0.5], ["Pt", "4i", 0.2486, 0, 0.3077], ["Ge", "4i", 0.1695, 0, 0.8505], ["Ge", "4i", 0.4093, 0, 0.6865]], "relaxed_in": "r²SCAN", "starting_structure": "a calculated one from the Alexandria database"}, "values": {"sites": {"Pt1": {"Vzz_1e21_V_per_m2": -6.62, "asymmetry": 0.2, "Vzz_axis": "towards a neighbouring Pt"}, "Pt2": {"Vzz_1e21_V_per_m2": -13.4, "asymmetry": 0.22, "Vzz_axis": "at 50° to its shortest bond (to Ge)"}, "Pt3": {"Vzz_1e21_V_per_m2": -17.1, "asymmetry": 0.66, "Vzz_axis": "at 18° to its shortest bond (to Ge)"}, "Ge1": {"Vzz_1e21_V_per_m2": -6.04, "asymmetry": 0.27, "isotope": "73Ge", "quadrupole_coupling_size_MHz": 28.6, "highest_NQR_line_MHz": 4.74}, "Ge2": {"Vzz_1e21_V_per_m2": 6.1, "asymmetry": 0.56, "isotope": "73Ge", "quadrupole_coupling_size_MHz": 28.9, "highest_NQR_line_MHz": 4.69}}}, "ground_state": {"method": "r²SCAN", "program": "dft", "energy_above_hull_meV_per_atom": 100, "magnetic_order": "none"}, "notes_on_the_results": {"notes": ["By Löwdin's projections in the DFT code, Pt1's d orbitals hold 8.97 electrons, and dxy + dx²−y² − (dxz + dyz)/2 − dz² is +0.07, with z along the axis of Vzz; Pt2's d orbitals hold 8.99 electrons, and dxy + dx²−y² − (dxz + dyz)/2 − dz² is +0.08, with z along the axis of Vzz; Pt3's d orbitals hold 8.95 electrons, and dxy + dx²−y² − (dxz + dyz)/2 − dz² is +0.06, with z along the axis of Vzz. These counts move charge from anions to cations, so they compare only between sites with like neighbours, and to about 0.03 electron. A positive imbalance makes Vzz more positive, but uneven p orbitals, which aren't counted, often outweigh it.", "The gradient at Pt1, Pt2 and Pt3 is what is left of large parts that cancel.", "At Ge1 and Ge2, a coarser mesh of k-points may change the gradient by up to a quarter, or by 0.04 × 10²¹ V/m² where it is small.", "We haven't compared a gradient at Pt1, Pt2 and Pt3 with measurement, so the known error doesn't cover it.", "The remaining notes are on the crystal's structure and ground state.", "The crystal lies 100 meV per atom above another structure of this formula, a measured one (COD 2107071) in space group Pnma."]}, "run_times": {"this_property": ["r²SCAN single point with electric field gradients (8 atoms, 3,456 k-points): 82 s on 16 vCPUs (Intel Xeon).", "r²SCAN single point with electric field gradients on a coarser k-mesh as a check (8 atoms, 1,617 k-points): 2.1 min on 4 vCPUs (Intel Xeon).", "r²SCAN single point (8 atoms, 768 k-points): 14 s on 16 vCPUs (AMD EPYC).", "Together these used 34 vCPU-minutes."]}}